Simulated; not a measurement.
{"formula": "AgB3O5", "space_group": "Pna2_1", "property": "Seebeck coefficient against doping and temperature", "of": {"carriers": "holes"}, "method": {"name": "Boltzmann equation at a constant relaxation time, on r²SCAN's bands with spin–orbit coupling", "program": "The DFT code and BoltzTraP2 26.3.1", "known_error": "In our only tests with gaps over 1 eV in r²SCAN, on three oxides and TiCoSb, whose gaps reach 2.2 eV, it fell short of all 14 measured coefficients, typically by a third. Our checks add no k-points between the lines that a note describes, so a value can occasionally be off by several times what they show, above all where many bands cross near an edge, as in a supercell."}, "notes": ["Each mass is that of one parabolic band with as many holes and the same conductivity or Seebeck coefficient.", "The values without an axis are for grains of all orientations side by side.", "While one sign of carrier conducts, the coefficient depends on how the relaxation time changes with energy, and not on its length. The second set of values has scattering in proportion to the density of states, which in doped crystals missed measurements by more, nearly always falling short, and sometimes had the wrong sign.", "Doping only moves the Fermi level in the static crystal's bands, which is crude at 10²¹ per cm³. Phonon drag and polarons are left out, and whether the crystal can be so doped or so heated isn't calculated.", "The remaining notes are on the crystal's structure and ground state.", "r²SCAN puts Cu's and Ag's filled d levels too high, so such a compound's gap is typically 0.8 to 1.5 eV too narrow, and can close."], "caution": "Some of these results are doubtful; see the notes after them.", "values": {"net_doping_per_cm3": [1e+18, 1e+19, 1e+20, 1e+21], "seebeck_coefficient_microvolt_per_K": {"300 K": [782, 583, 384, 182], "600 K": [826, 628, 429, 229], "900 K": [854, 656, 457, 258]}, "seebeck_coefficient_with_scattering_by_density_of_states_microvolt_per_K": {"300 K": [783, 584, 386, 182], "600 K": [818, 620, 421, 220], "900 K": [850, 652, 454, 255]}, "seebeck_coefficient_by_axis_microvolt_per_K": {"a": {"300 K": [null, null, null, null], "600 K": [null, null, null, null], "900 K": [null, null, null, null]}, "b": {"300 K": [762, 564, 365, 166], "600 K": [832, 634, 435, 239], "900 K": [870, 672, 474, 276]}, "c": {"300 K": [792, 594, 394, 190], "600 K": [822, 623, 424, 223], "900 K": [842, 644, 445, 245]}}, "conductivity_over_relaxation_time_1e18_per_ohm_m_s": {"300 K": [0.0019, 0.019, 0.19, 1.8], "600 K": [0.0013, 0.013, 0.13, 1.2], "900 K": [0.00093, 0.0093, 0.093, 0.88]}, "conductivity_over_relaxation_time_by_axis_1e18_per_ohm_m_s": {"a": {"300 K": [null, null, null, null], "600 K": [null, null, null, null], "900 K": [null, null, null, null]}, "b": {"300 K": [0.0018, 0.018, 0.18, 1.6], "600 K": [0.0012, 0.012, 0.12, 1.1], "900 K": [0.00091, 0.0091, 0.09, 0.87]}, "c": {"300 K": [0.0035, 0.035, 0.35, 3.4], "600 K": [0.0024, 0.024, 0.24, 2.3], "900 K": [0.0017, 0.017, 0.17, 1.6]}}, "fermi_level_below_the_valence_band_top_eV": {"300 K": [-0.19, -0.13, -0.07, 0.0], "600 K": [-0.42, -0.3, -0.18, -0.06], "900 K": [-0.67, -0.49, -0.31, -0.13]}, "conductivity_mass_in_electron_masses": {"300 K": [15, 15, 15, 16], "600 K": [22, 22, 22, 23], "900 K": [30, 30, 30, 32]}, "seebeck_mass_in_electron_masses": {"300 K": [9.3, 9.3, 9.2, 8.2], "600 K": [6.6, 6.6, 6.5, 6.2], "900 K": [5.4, 5.4, 5.4, 5.2]}, "highest_power_factor_over_relaxation_time_1e10_W_per_m_K2_s": {"300 K": 5.9, "600 K": 6.3, "900 K": 5.9}, "doping_at_that_power_factor_per_cm3": {"300 K": 9e+20, "600 K": 1e+21, "900 K": 1e+21}, "seebeck_coefficient_at_that_power_factor_microvolt_per_K": {"300 K": 192, "600 K": 229, "900 K": 258}, "gap_of_these_bands_eV": 2.66}, "structure": {"cell": {"a": 10.349, "b": 8.317, "c": 3.874}, "sites": [["Ag", "4a", 0.0776, 0.0877, 0], ["B", "4a", 0.028, 0.3981, 0.4226], ["B", "4a", 0.1636, 0.7447, 0.1554], ["B", "4a", 0.1861, 0.4584, 0.9647], ["O", "4a", 0.035, 0.7448, 0.0617], ["O", "4a", 0.0727, 0.5072, 0.7214], ["O", "4a", 0.1324, 0.3518, 0.2137], ["O", "4a", 0.2058, 0.8882, 0.2849], ["O", "4a", 0.2352, 0.6095, 0.1166]], "relaxed_in": "r²SCAN", "starting_structure": "a calculated one from the Materials Project"}, "ground_state": {"method": "r²SCAN", "program": "dft", "energy_above_hull_meV_per_atom": 7, "magnetic_order": "none"}, "notes_on_the_results": {"notes": ["The holes are so heavy that they may hop rather than move in bands, which the calculation assumes.", "The bands have a gap of 2.66 eV, against a gap of 2.71 eV without spin–orbit coupling.", "Within 0.3 eV of their top, the valence bands have maxima at the zone-boundary point k = (0, 0.5, 0.5) (one valley), at the zone-boundary point k = (0.5, 0.5, 0.5) (one valley, 0.01 eV lower), at the zone-boundary point k = (0.5, 0, 0.5) (one valley, shared by 3 bands of one spin, 0.10 eV lower), at the zone-boundary point k = (0.5, 0, 0.5) (one valley, in one spin–orbit branch, 0.12 eV lower) and further off at other points. Here k is in the reciprocal axes of the conventional cell. Valleys with a barrier of under 15 meV between them count as one. Where the coupling parts the spins, a valley that is named for a point may lie beside it. Where two bands cross, the interpolation can make the crossing look like a valley.", "The sums count the calculated bands' states within 1.2 eV of the band edges, with BoltzTraP2's limit on the Fermi function's argument (fd._FD_XMAX) set to 60. For the second set, our script finds the mean squared velocity at each energy in bins of 0.005 meV, on up to eight randomly shifted k-meshes.", "BoltzTraP2 interpolated the bands from 175 k-points that symmetry leaves distinct, and misses further points near the edges by about 2 meV. The crystal's lattice planes lie up to 10.3 Å apart, so each k-point near a band edge was put on a line of 12 across the zone, at right angles to those planes. As a check, the sums were repeated with lines of half as many, and with a Fourier series that is smoother from one line to the next, each time with other random shifts. That changes the given tables of Seebeck coefficients and conductivities by 1% or less, with a coefficient's size taken as at least 86 μV/K and at most 500. Any that it changes by over 5%, or doesn't give, is null, as is an axis's coefficient wherever its conductivity is. So is any mass or power factor that rests on one, or itself changes by over 10%, or whose best doping isn't settled.", "The highest power factor is sought among the dopings of 10¹⁷ to 10²¹ per cm³ that give the coefficient the carriers' own sign, and leave the Fermi level within 0.5 eV of the gap. At 600 and 900 K it is still rising at one of those limits.", "The remaining notes are on the crystal's structure and ground state.", "The crystal lies 7 meV per atom above another structure of this formula, one built by analogy with a form of LiB₃O₅, in space group Pna2_1 too but 11% larger in volume."]}, "run_times": {"this_property": ["r²SCAN+SOC single point with band energies, 2 runs (36 atoms, 36 k-points): 46 s (bands at 30 k-points) and 83 s (bands at 69 k-points) on 16 vCPUs (AMD EPYC).", "r²SCAN+SOC single point with band energies (36 atoms, 36 k-points, bands at 122 k-points): 5.3 min on 16 vCPUs (Intel Xeon).", "BoltzTraP2, band interpolation and Boltzmann transport, 3 runs (36 atoms, 32 bands): from 25 s (94 irreducible k-points) to 28 s (175 irreducible k-points) on 4 vCPUs (Intel Xeon), summing to 81 s.", "BoltzTraP2, band interpolation and search for valleys (36 atoms, 32 bands, 59 irreducible k-points): 3 s on 4 vCPUs (AMD EPYC).", "Together these used 2.1 vCPU-hours."]}}